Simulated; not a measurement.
{"formula": "Ta5Ga13", "space_group": "Cmmm", "property": "optical response and colour of a metal", "method": {"name": "r²SCAN", "program": "dft", "known_error": "In our tests on 21 metals, its reflectance near 633 nm missed the measured one by 4 percentage points in the median, but by 19 to 28 in copper, TiN and AuAl₂, and in an earlier test by 38 in VN."}, "notes": ["The spectrum is that of independent particles, without local fields or spin–orbit coupling. The free electrons' damping isn't calculated, but taken as 0.1 eV. The transitions between bands are smeared by 0.1 eV, and their lifetimes, which would smooth peaks and dips, are left out.", "A reflectance is a flat surface's at normal incidence, and the colour is that of its mirror reflection in daylight. They and ε are means over polarisations. The film is free-standing and has that mean ε, and the sunlight is AM1.5G. The sphere is far smaller than the wavelength, and a value for a range is a mean over photon energy.", "The lowest plasmon is taken as the first energy at which ε₁ rises through zero with an ε₂ under 2, or under 5 if that zero is sharp. The strongest peak of energy loss can lie far higher. Over 8 eV ε₁ often grazes zero, so the plasmon can be many eV wide, and another zero could have counted. Its energy hasn't been tested against measurement."], "structure": {"cell": {"a": 3.761, "b": 40.086, "c": 3.757}, "sites": [["Ta", "2a", 0, 0, 0], ["Ta", "4i", 0, 0.2165, 0], ["Ta", "4j", 0, 0.3918, 0.5], ["Ga", "2c", 0.5, 0, 0.5], ["Ga", "4i", 0, 0.1118, 0], ["Ga", "4i", 0, 0.3351, 0], ["Ga", "4i", 0, 0.4453, 0], ["Ga", "4j", 0, 0.0548, 0.5], ["Ga", "4j", 0, 0.1643, 0.5], ["Ga", "4j", 0, 0.2718, 0.5]], "relaxed_in": "r²SCAN", "starting_structure": "a calculated one from the Open Quantum Materials Database"}, "values": {"unscreened_plasma_energy_of_free_electrons_eV": 3.07, "least_unscreened_plasma_energy_over_polarisations_eV": 2.2, "polarisation_of_plasmon_and_onset": "along c", "lowest_plasmon_eV": 16.32, "interband_onset_eV": null, "reflectance_percent": {"450 nm": 52, "550 nm": 49, "633 nm": 49, "650 nm": 49}, "permittivity_at_633_nm": {"ε1": 18, "ε2": 21}, "interband_ε2": {"0.5 eV": 22, "0.75 eV": 17, "1 eV": 19, "1.25 eV": 16, "1.5 eV": 17, "2 eV": 21, "3 eV": 25, "5 eV": 18}, "colour_CIELAB": {"L*": 76, "a*": 1, "b*": -2, "C*": 3}, "sunlight_absorbed_by_an_opaque_piece_percent": 50, "daylight_through_a_10_nm_film_percent": 19, "width_of_hyperbolic_range_eV": 0.0, "absorption_of_a_small_sphere_in_water_um2_per_um3": {"400 to 700 nm": 6.5, "700 to 1350 nm": 3.5}, "mean_interband_ε2_from_800_to_2500_nm": 18}, "ground_state": {"method": "r²SCAN", "program": "dft", "energy_above_hull_meV_per_atom": 0, "magnetic_order": "none"}, "notes_on_the_results": {"notes": ["The free electrons' plasma energy is 3.07 eV (3.1 along a, 2.2 along b and 3.7 along c). The plasmon is given for light polarised along c, where the crystal conducts best. That polarisation's ε₁ first rises through zero at 0.71 eV, but with an ε₂ of 20 that is too damped to count as a plasmon. The lowest zero that is sharp, or has little loss, is the plasmon at 16.32 eV.", "Up to 8 eV, the mean ε₂ of the transitions between bands has a local peak of 27 at 3.2 eV. For light polarised along c, the ε₂ of the transitions between bands is already over 1 at 0.3 eV, the lowest energy that is looked at, so no onset is given. A clear window, in which it stays under 1 just above the plasmon, is looked for only where the plasmon lies under 5 eV.", "At 633 nm, by axis, ε is 15 + 16i along a, 24 + 30i along b and 17 + 17i along c. Depending on the polarisation, it reflects 45% along a, 56% along b and 47% along c, a contrast of 11 points.", "The absorption of a small sphere of it in water has no strong, clear peak between 0.5 and 5 eV, but rises to 30 μm² per μm³ by 5 eV. The sphere's plasmon needs ε₁ near −3.5 and a small ε₂.", "From 3.30 eV to 4.17 eV, ε₁ is negative for one polarisation and positive for another, and that is the widest of several such stretches. But to count as hyperbolic it has to be larger in size than ε₂ in both, and no such range is 0.05 eV wide. Within that stretch it comes nearest at 3.84 eV, where ε is 6.0 + 26i along a, −3.3 + 19i along b and 3.3 + 28i along c."]}, "run_times": {"this_property": ["r²SCAN single point with independent-particle optics (18 atoms, 240 k-points, 120-point k-mesh for the optics, 229 bands, k·p interpolation between the k-points): 76 s on 16 vCPUs (AMD EPYC)."]}}